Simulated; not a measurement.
{"material": "amorphous Hf₅₆Zr₃₂Al₁₂ oxynitride with 11% N", "nominal_atomic_percent": {"Al": 4.23, "Hf": 19.73, "N": 7.13, "O": 57.65, "Zr": 11.27}, "how_its_cells_were_made": "The learned potential PET-MAD-S 1.6 cooled 6 melts of about 102 atoms (starting temperature 4300 to 4500 K) at 94 to 98 K/ps, with its pressure corrected to DFT's, to 45% of their starting temperature, and then to 300 K in a few ps. VASP, in r²SCAN+rVV10 without spin, then relaxed each glass's atoms and volume at 0 K. Springs kept the hot anions from pairing. So fast a quench leaves more disorder than a real glass has, and the composition may really crystallise or unmix.", "cell": "Number 1 of 6. One cell's values scatter about the glass's.", "atoms_in_the_cell": {"Al": 5, "Hf": 20, "N": 7, "O": 59, "Zr": 11}, "structure": {"method": "A learned potential's quench, last relaxed in r²SCAN+rVV10 by our DFT code.", "cubic_cell_side_angstrom": 10.826, "positions_angstrom": {"Al": [[1.65, 3.34, 6.74], [0.59, 1.98, 1.86], [1.1, 8.47, 6.65], [0.98, 10.43, 8.84], [7.94, 3.59, 8.12]], "Hf": [[0.81, 5.61, 8.77], [10.66, 2.43, 4.62], [5.11, 2.33, 2.47], [1.2, 5.63, 4.79], [0.04, 2.56, 9.49], [4.41, 7.52, 6.21], [2.9, 1.37, 4.17], [4.82, 1.58, 6.88], [7.27, 2.32, 5.07], [4.58, 10.02, 1.25], [5.95, 7.52, 9.65], [10.1, 8.35, 0.01], [7.35, 7.91, 1.73], [8.31, 3.12, 0.88], [4.5, 4.4, 5.09], [8.99, 7.01, 7.75], [3.89, 4.43, 8.63], [2.51, 4.34, 1.65], [9.47, 8.37, 4.72], [5.43, 5.26, 0.88]], "N": [[6.39, 0.45, 5.8], [1.66, 3.53, 8.71], [4.79, 2.44, 4.6], [4.67, 2.49, 8.89], [5.33, 0.02, 8.34], [4.19, 0.28, 2.98], [1.68, 3.56, 4.76]], "O": [[7.74, 1.17, 0.47], [3.51, 3.38, 6.74], [8.06, 7.44, 3.56], [0.95, 1.17, 3.42], [8.31, 5.26, 8.04], [0.55, 1.89, 6.43], [1.21, 1.8, 0.22], [2.59, 6.24, 8.99], [10.32, 5.9, 3.73], [8.69, 9.49, 0.89], [0.21, 7.27, 7.55], [7.01, 1.64, 3.13], [10.46, 0.58, 9.21], [5.68, 6.76, 2.46], [3.01, 2.4, 2.16], [10.05, 6.74, 9.64], [9.41, 9.92, 3.52], [1.1, 8.97, 9.81], [6.72, 2.85, 7.01], [5.25, 8.31, 7.88], [3.25, 6.15, 4.94], [2.44, 0.55, 8.57], [9.44, 2.64, 7.99], [6.09, 8.94, 0.3], [4.29, 4.54, 2.87], [4.0, 8.18, 9.99], [0.65, 7.74, 1.24], [6.56, 9.74, 2.69], [6.51, 4.48, 4.7], [7.66, 8.19, 8.7], [3.67, 3.83, 0.03], [7.93, 0.36, 8.31], [5.23, 5.59, 9.63], [6.14, 8.53, 5.63], [1.87, 5.96, 2.82], [0.6, 3.72, 2.17], [0.45, 10.01, 7.21], [2.82, 8.51, 7.05], [9.13, 7.04, 1.21], [4.04, 8.49, 4.38], [1.24, 5.46, 0.2], [6.33, 3.57, 1.37], [8.81, 6.63, 5.78], [4.78, 5.6, 6.87], [9.02, 3.63, 4.8], [3.55, 0.37, 5.78], [9.63, 1.82, 2.06], [0.93, 5.02, 6.76], [9.05, 1.24, 5.35], [3.26, 8.55, 1.73], [8.65, 4.66, 2.21], [0.64, 7.94, 5.04], [7.38, 3.17, 9.75], [3.33, 10.53, 10.64], [3.61, 6.14, 1.01], [8.85, 9.32, 6.43], [6.92, 6.47, 0.3], [5.12, 1.22, 0.55], [9.89, 3.82, 10.67]], "Zr": [[3.72, 9.69, 8.66], [6.48, 1.34, 9.67], [8.32, 0.15, 2.25], [10.52, 5.64, 1.67], [6.82, 9.72, 7.24], [3.72, 7.03, 2.99], [3.27, 1.76, 10.27], [9.62, 0.57, 7.19], [2.33, 7.43, 0.09], [5.41, 10.12, 4.4], [8.25, 5.43, 4.17]]}}, "density": {"method": "The volume that VASP's r²SCAN+rVV10 gave after the learned potential's quench.", "known_error": "It was 4% from the measured density (root mean square) in 45 oxide glasses and dense films.", "g_per_cm3": 7.53}, "thermal_conductivity": {"method": "Calculated by the harmonic theory of Allen and Feldman, in r²SCAN+rVV10 without spin, by our plane-wave PAW DFT code. That relaxed the cell's atoms again at its volume, to 0.003 eV/Å, and found its force constants by perturbation theory, at 500 eV and Γ. They were interpolated to 4×4×4 wavevectors, with the long-ranged forces of the Born charges. A mode's diffusivity sums its couplings to the others by the heat flux, and we gave that sum's delta function a Gaussian's standard deviation of 1.2 meV, which is four spacings of the lower half of the modes. The modes have Bose–Einstein statistics, and the structure is frozen at every temperature. Anharmonicity, the long free paths of sound waves, any electrons' heat and a film's interfaces are left out.", "known_error": "It usually reads low, and it failed its check on films. For about 55 bulk oxide glasses at room temperature, it gave a median 0.8 of the measured value, and 0.65 to 1.1 for eight in ten. About a quarter of those were measured as diffusivities, which we multiplied by our own heat capacities. For 19 oxide and nitride films the median was 0.8 too, but that range was 0.5 to 1.6, and it predicted the changes between one laboratory's films no better than assuming none. In–Zn and In–Ga–Zn oxides read 0.45 to 0.75, and no oxide of Hf or Zr could be checked. Other temperatures are nearly unchecked, and the cold values can be much lower still, as Si₃N₄'s was at 100 K.", "at_300_k_w_per_m_k": 0.827, "along_x_y_and_z_at_300_k_w_per_m_k": [0.827, 0.797, 0.856], "by_temperature_w_per_m_k": {"100 K": 0.382, "150 K": 0.543, "200 K": 0.668, "250 K": 0.76, "300 K": 0.827, "400 K": 0.91, "500 K": 0.958, "600 K": 0.986}}, "dielectric_response": {"method": "Perturbation theory in r²SCAN+rVV10 by our DFT code, on a shifted 2×2×2 mesh, with the ions' part from the harmonic modes at Γ. One soft mode can dominate that part in a cell.", "known_error": "These weren't themselves checked against measurements. In 356 oxide cells both constants were a median 2% above those of a method in VASP, whose static constant erred by about 25% against measured oxides. That one was 1.6 to 1.8 times too high for five of nine films with much La or Zr, and only 0.4 to 0.6 of the four highest measured constants, those of Nb₂O₅, SrTa₂O₆, LaLuO₃ and a bismuth borate.", "electronic_dielectric_constant": 4.6, "static_dielectric_constant": 20.3, "mean_born_charges_e": {"Al": 2.93, "Hf": 4.8, "N": -3.06, "O": -2.46, "Zr": 5.07}}, "run_times": ["r²SCAN+rVV10 relaxation, perturbation theory with a field and Allen–Feldman sums in our DFT code (102 atoms): 828 s on 16 vCPUs (AMD EPYC)."]}